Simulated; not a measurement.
{"formula": "AgBiSCl2", "space_group": "Cmcm", "property": "point defect", "of": {"defect": "Sr on Ag's site"}, "method": {"name": "HSE06 supercell at one k-point, with the atoms held where r²SCAN left them after a search in PBEsol, and corrected for its size", "program": "VASP 6.6.1, with our DFT code for the band gap and the permittivities, and pydefect 0.10.1 for the correction"}, "notes": ["Charges from +1 to −1 were calculated, in a supercell of 50 atoms whose images lie 11.3 Å apart. There, at one mean-value k-point, away from Γ, VASP relaxed ten defect structures with PBEsol, and then, with r²SCAN, the best at each charge that the defect held. A relaxation stops, often at its first step in the second functional, once it is predicted to gain under 4 meV more in the first or 8 meV in the second, and that gain is counted. One that runs out of steps may have up to 50 meV left. The size correction (after Kumagai and Oba) uses a static permittivity taken as 14 to 166 by axis. In our DFT code's perturbation theory with r²SCAN a polar vibration is too near zero in frequency to fix the permittivity, and that vibration is taken as real and very soft.", "Only the nearest neighbours are listed, so longer bonds may be left out.", "A shallow level's depth isn't the hybrid's own, since the model takes its mass and permittivity from the study in r²SCAN.", "The remaining notes are on the crystal's structure and ground state.", "r²SCAN puts Cu's and Ag's filled d levels too high, so such a compound's gap is typically 1 to 2 eV too narrow, and can close.", "With spin–orbit coupling a gap in r²SCAN is usually too narrow, so it needn't be nearer the real one than the gap without."], "values": {"host_band_gap_eV": 1.96, "stable_charges": [1, 0], "transition_levels": [{"charges": "+1/0", "above_valence_band_eV": 1.96, "below_conduction_band_eV": 0.0, "kind": "shallow donor"}]}, "structure": {"cell": {"a": 4.022, "b": 13.846, "c": 8.741}, "sites": [["Ag", "4a", 0, 0, 0], ["Bi", "4c", 0, 0.2911, 0.25], ["S", "4c", 0, 0.9186, 0.25], ["Cl", "8f", 0, 0.3427, 0.5614]], "relaxed_in": "r²SCAN", "starting_structure": "a measured one from the Crystallography Open Database"}, "ground_state": {"method": "r²SCAN", "program": "our DFT code", "energy_above_hull_meV_per_atom": 0, "magnetic_order": "none"}, "notes_on_the_results": {"notes": ["VASP then ran HSE06 on three of the defect's structures and on the perfect cell, with the atoms held. Those are the states that were stable in r²SCAN or might become so, and the hybrid hasn't tested any other charge. The valence-band top is the perfect cell's highest level, moved by r²SCAN's step from its k-point to the true top, and the gap of 2.0 eV is HSE06's by our DFT code. These values leave out spin–orbit coupling, which narrows the ground state's gap by 0.39 eV.", "As the Fermi level rises through the gap, the defect's charge goes from +1 to 0. (+1/0) is shallow: no deeper state of its electron was found, and a hydrogen-like model with a calculated band mass of 0.39 free-electron masses binds it by under 0.01 eV. No negative state was found to be stable in the gap (though the crossing (+1/−1) lies only 0.11 eV inside the conduction band).", "Counting from the valence-band top, the study from r²SCAN's energies, in the same gap, has (+1/0) shallow, under 0.01 eV from the conduction-band bottom by a hydrogen-like model.", "At a charge of +1, it has 2 S at 2.80 Å and 4 Cl at 2.90 Å, where Ag had 2 S at 2.46 Å and 4 Cl at 3.01 Å."], "on_the_method": {"known_error": "Twenty donors' levels were 0.13 eV from measured ones on average, but the eight deeper than 0.1 eV were 0.3 off and the worst 1.2."}}, "run_times": {"this_property": ["Our DFT code, r²SCAN single point, 2 runs (10 atoms): 8 s (40 k-points) and 18 s (162 k-points) on 4 vCPUs (AMD EPYC).", "Our DFT code, HSE06 single point with band energies (10 atoms, 81 k-points, bands at 2 k-points): 68 s on 16 vCPUs (AMD EPYC).", "Our DFT code, r²SCAN single point with band energies (10 atoms, 96 k-points, bands at 4 k-points): 12 s on 4 vCPUs (Intel Xeon).", "Our DFT code, r²SCAN DFPT Γ-point phonons, permittivity and Born charges with their ground state (10 atoms, 120 k-points, further k-points of its own for the field's response): 61 s on 16 vCPUs (AMD EPYC).", "Our DFT code, r²SCAN DFPT Γ-point phonons with their ground state (10 atoms, 400 k-points): 73 s on 16 vCPUs (AMD EPYC).", "pydefect, finite-size charge corrections, 19 runs: 2 to 3 s each on 4 vCPUs, summing to 46 s.", "Its runs, timed or not, include those on the perfect crystal, and the semilocal search for the defect's structures."]}}